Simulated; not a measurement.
{"formula": "C11H8Cl2N2OS", "space_group": "P-1", "property": "Bader charges", "method": {"name": "r²SCAN+rVV10, with Bader's analysis of the density", "program": "our DFT code", "known_error": "In our tests on over 100 crystals, our DFT code's and VASP's mean charges of an element differed by 0.01 e in the median, and by about 0.3 e at most, in perchlorates, where our DFT code's match a calculation with all the electrons."}, "notes": ["Sites are numbered by element in the order of the structure's list, and are given only where an element's atoms differ by 0.05 e or more.", "A Bader charge is not an oxidation state: in a salt it's usually smaller, and in an alloy it also counts how the atoms share the space.", "Our own script averages the atoms' charges, and gives any maximum of the density on a bond between two like atoms of a non-metal or metalloid to those atoms.", "The remaining notes are on the crystal's structure and ground state.", "In a crystal of molecules, the gap in r²SCAN+rVV10 was typically 35 to 45% narrower than by G₀W₀ in our tests."], "values": {"mean_charges_e": {"C": 0.26, "H": 0.15, "O": -1.22, "N": -1.34, "S": 0.37, "Cl": -0.25}, "charges_of_unlike_sites_e": {"C1": 0.04, "C2": 0.05, "C3": -0.01, "C4": 0.04, "C5": 1.52, "C6": 0.04, "C7": 0.02, "C8": -0.01, "C9": 0.98, "C10": -0.28, "C11": 0.47, "H1": 0.52, "H2": 0.06, "H3": 0.12, "H4": 0.09, "H5": 0.11, "H6": 0.11, "H7": 0.08, "H8": 0.08, "N1": -1.38, "N2": -1.3}, "mean_basin_volumes_Å3": {"C": 9.5, "H": 5.6, "O": 16.9, "N": 14.2, "S": 24.9, "Cl": 30.0}}, "structure": {"cell": {"a": 5.311, "b": 10.26, "c": 10.568, "alpha": 86.21, "beta": 85.92, "gamma": 87.33}, "sites": [["C", "2i", 0.0123, 0.1907, 0.1057], ["C", "2i", 0.0683, 0.0494, 0.761], ["C", "2i", 0.1028, 0.1808, 0.6941], ["C", "2i", 0.1201, 0.0314, 0.2689], ["C", "2i", 0.1219, 0.7243, 0.2828], ["C", "2i", 0.1668, 0.15, 0.2026], ["C", "2i", 0.1861, 0.8828, 0.9236], ["C", "2i", 0.2219, 0.0026, 0.8572], ["C", "2i", 0.2895, 0.5124, 0.3559], ["C", "2i", 0.3454, 0.6344, 0.675], ["C", "2i", 0.4885, 0.3305, 0.4236], ["H", "2i", 0.0397, 0.3991, 0.572], ["H", "2i", 0.1337, 0.1728, 0.5912], ["H", "2i", 0.1692, 0.6833, 0.7048], ["H", "2i", 0.2704, 0.2244, 0.7254], ["H", "2i", 0.3177, 0.2093, 0.2267], ["H", "2i", 0.3035, 0.8476, 0.9994], ["H", "2i", 0.3732, 0.0628, 0.88], ["H", "2i", 0.4892, 0.755, 0.512], ["O", "2i", 0.3011, 0.7449, 0.2059], ["N", "2i", 0.1057, 0.6105, 0.3568], ["N", "2i", 0.2802, 0.4128, 0.4409], ["S", "2i", 0.4493, 0.4908, 0.7518], ["Cl", "2i", 0.0694, 0.3394, 0.0232], ["Cl", "2i", 0.3026, 0.9853, 0.396]], "relaxed_in": "r²SCAN+rVV10", "starting_structure": "a measured one from the Crystallography Open Database"}, "ground_state": {"method": "r²SCAN+rVV10", "program": "our DFT code", "energy_above_hull_meV_per_atom": 299, "magnetic_order": "none"}, "notes_on_the_results": {"notes": ["The basins leave out 2% of the cell, where the density is under 0.001 electrons per bohr³."]}, "run_times": {"this_property": ["Our DFT code, r²SCAN+rVV10 single point with Bader charges (50 atoms, 72 k-points): 31 s on 16 vCPUs (AMD EPYC)."]}}